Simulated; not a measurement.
{"formula": "Rb2La2NpS6", "space_group": "C2/m", "property": "magnetic ordering temperature, exchange couplings and magnons", "method": {"name": "r²SCAN+rVV10 fit to collinear orders' energies, with a classical Monte Carlo", "program": "The DFT code and UppASD 6.0.2", "known_error": "Our tests had too few crystals with such spins to give its error."}, "notes": ["These values belong to the calculated collinear order, which may well not be the real one, and another order would have others.", "The couplings are from the energies of collinear orders, with the relaxed crystal held. 10 runs were made, in cells of up to 22 atoms. The k-meshes have 12 to 18 points.", "The Curie–Weiss temperature is much rougher than an ordering temperature, and can have the wrong sign where couplings compete.", "With the same couplings, quantum spins S would have mean-field and Curie–Weiss temperatures (S + 1)/S times as large as these classical ones.", "The remaining notes are on the crystal's structure and ground state.", "A partly filled 5f shell has several states in r²SCAN, and a calculation can end in one that is up to 0.1 eV per atom above the lowest, with another gap and another ranking of the magnetic orders.", "The ground state's moments on neptunium are the spins alone, without the orbital moments that spin–orbit coupling brings. The real moments on neptunium, and their order, may be quite different, or they may vanish.", "r²SCAN puts the filled 5f levels of neptunium too high and the empty ones too low, so the real gap may be much wider than r²SCAN's.", "With spin–orbit coupling a gap in r²SCAN+rVV10 is usually too narrow, so it needn't be nearer the real one than the gap without.", "r²SCAN+rVV10 can choose the wrong magnetic order, or give one to a crystal that really has none."], "caution": "Some of these results are doubtful; see the notes after them.", "structure": {"cell": {"a": 7.305, "b": 12.526, "c": 8.063, "beta": 107.72}, "sites": [["Rb", "4g", 0, 0.1705, 0], ["La", "4h", 0, 0.3345, 0.5], ["Np", "2c", 0, 0, 0.5], ["S", "4i", 0.2459, 0, 0.3081], ["S", "8j", 0.2212, 0.1591, 0.6913]], "relaxed_in": "r²SCAN+rVV10", "starting_structure": "a calculated one from the Alexandria database"}, "values": {"curie_temperature_K": null}, "ground_state": {"method": "r²SCAN+rVV10", "program": "dft", "energy_above_hull_meV_per_atom": 44, "magnetic_order": "ferromagnetic", "kind_of_order_is_decided_in_this_method": false}, "notes_on_the_results": {"notes": ["Because of the f moments of Np, none of the figures below is given as a value.", "They are fitted to E = −Σ J e·e over pairs of unit vectors, so a positive J favours parallel spins. There are 4 couplings, out to 9.1 Å, which take in those of longer bonds. Of the couplings, 2 are too small to tell from none, and taken as none. The fit misses the energies by 0.00 meV per spin, where those energies span 0.27 meV per spin. The spins are Np 3.0 μB, by the orders' net moments. Spin–orbit coupling is left out, and the functional describes the f moments of Np badly, so what follows may be far from the truth. One of the orders lies 0.27 meV per spin below the calculated order.", "The chief couplings in meV, each with the first atom's number of such neighbours: Np–Np −0.07 (4 at 7.25 Å), −0.03 (2 at 7.31 Å).", "All of one atom's couplings add up to: Np −0.32 meV.", "Cooled in UppASD, the model ends in a spiral or canted state, 0.26 meV per spin below this order. In that state the Np–Np pairs at 7.25 Å that are parallel in this order have a mean cosine of −1.00.", "In a classical Monte Carlo (UppASD) the cooled state orders at 0.22 K, against 0.79 K in mean field. That state isn't the collinear order that was calculated. In one direction its order has next to no stiffness, since its layers or chains are hardly coupled or since couplings cancel, and a lone layer or chain of such spins never quite orders. So the Monte Carlo's figure is only an estimate: the temperature at which the order spreads across the finite sample that was simulated, or across one of its layers. Whether and where the real crystal orders would depend on its anisotropy and on quantum fluctuations, which are left out. The Curie–Weiss temperature is −1.3 K for these classical spins.", "The remaining notes are on the crystal's structure and ground state.", "The magnetic order is undecided, since the lowest states are too close to rank with confidence. The spins lie 7.3 Å or more apart and hardly couple, so they would be paramagnetic at all but the lowest temperatures.", "The gap depends on the order: in r²SCAN+rVV10 and on the same k-points, another state, with opposed spins and no net moment, has a gap that is 0.08 eV wider."]}, "run_times": {"this_property": ["r²SCAN+rVV10 single point, 10 runs (22 atoms, spin-polarised): from 45 s (12 k-points) to 6.5 min (18 k-points) on 16 vCPUs, summing to 27 min.", "UppASD, classical Heisenberg Monte Carlo temperature scan with the model's ground state (1 spin and 3 couplings per cell, supercells of some thousands of spins): 37 s on 16 vCPUs (AMD EPYC).", "Together these used 7.4 vCPU-hours."]}}